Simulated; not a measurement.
{"formula": "Sc2CoSi2", "space_group": "Pbam", "property": "electric field gradients and quadrupole couplings", "method": {"name": "r²SCAN", "program": "dft", "known_error": "In our tests on 74 crystals, none a known magnet or with a U, 83 quadrupole couplings lay typically 10% from the measured ones, but small ones can be far off, and in four salts with nearly degenerate d orbitals Fe's Mössbauer splittings were mostly 1.6 to 3 times too large."}, "notes": ["The gradients are for atoms at rest. Vzz is the tensor's principal value of largest size. A coupling is the size of eQVzz/h, for the isotope's tabulated quadrupole moment Q (Stone, IAEA, INDC(NDS)-0833, 2021).", "The remaining notes are on the crystal's structure and ground state.", "r²SCAN puts the magnetic metals Cr, Fe and Co too low in energy beside many of their compounds, so one that has been made can seem unstable, most of all where that element is among its competing phases.", "r²SCAN can give a metal moments that are too large, or that the real one lacks, and can choose the wrong order."], "caution": "Some of these results are doubtful; see the notes after them.", "structure": {"cell": {"a": 5.952, "b": 6.309, "c": 4.205}, "sites": [["Sc", "4g", 0.208, 0.361, 0], ["Co", "2b", 0, 0, 0.5], ["Si", "4h", 0.1337, 0.645, 0.5]], "relaxed_in": "r²SCAN", "starting_structure": "a calculated one from the Alexandria database"}, "values": {"sites": {"Sc": {"Vzz_1e21_V_per_m2": -0.79, "asymmetry": 0.68, "isotope": "45Sc", "quadrupole_coupling_size_MHz": 4.22, "highest_NQR_line_MHz": 0.859}, "Co": {"Vzz_1e21_V_per_m2": 2.94, "asymmetry": 0.41, "isotope": "59Co", "quadrupole_coupling_size_MHz": 29.9, "highest_NQR_line_MHz": 6.29}, "Si": {"Vzz_1e21_V_per_m2": 2.65, "asymmetry": 0.59}}}, "ground_state": {"method": "r²SCAN", "program": "dft", "energy_above_hull_meV_per_atom": 94, "magnetic_order": "antiferromagnetic"}, "notes_on_the_results": {"notes": ["At Co and Si, a coarser mesh of k-points may change the gradient by up to a quarter, or by 0.04 × 10²¹ V/m² where it is small.", "The gradients are those of the magnetic state, whose order, uneven filling of the orbitals or slight distortion can give a site a gradient or an asymmetry that the structure's symmetry forbids. Where it makes a site's atoms differ, the largest is given. Vzz runs from −0.79 to −0.74 at Sc. An NQR line leaves out the hyperfine field of that order, which would split it.", "The remaining notes are on the crystal's structure and ground state.", "The crystal's relaxation began in space group P4/mbm with 10 atoms in the primitive cell, and didn't keep that symmetry.", "Another structure of this formula, one from the Materials Project in space group C2/m, lies 91 meV per atom below the crystal.", "Against the structure on which the magnetic orders were first compared, the lowest one's relaxation strains the crystal by up to 4.4% and shifts atoms by up to 0.31 Å."]}, "run_times": {"this_property": ["r²SCAN single point with electric field gradients, 2 runs (20 atoms, spin-polarised): 34 s (288 k-points) and 2.6 min (600 k-points) on 16 vCPUs."]}}